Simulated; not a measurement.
{"material": "amorphous As₄₅Te₂₉Se₂₆", "family": "selector and phase-change alloys", "design": {"base": "As", "second": "Te", "second_percent": 29, "third": "Se", "third_percent": 26, "fourth": null, "fourth_percent": 0}, "nominal_atomic_percent": {"As": 45.0, "Se": 26.0, "Te": 29.0}, "method": "One cell of this glass, which learned potentials quenched from the melt and DFT then relaxed. One cell's values scatter about the glass's. The melts were cooled under a load, which was chosen to bring six trial glasses near their measured densities. So fast a quench leaves more disorder than a real glass has, and the composition may really crystallise or unmix. VASP then calculated the cells in r²SCAN+rVV10 at one k-point, without spin. A cell counts as relaxed if no force is over 0.15 eV/Å. A learned potential proposes how the ions follow a strain or a field, and directions in which it slides are pinned. That can leave one cell's modulus a fifth too high. The moduli are Voigt's averages, an upper bound. Neighbours are counted within 0.4 Å of the sum of their covalent radii but not across four-membered rings, and their means are over the atoms. The mean bond length averages each kind of bond's median. The formation energy is from the elements' crystals and molecules, whose runs had their own cutoff and k-meshes, with no correction. The electrons' responses are plain r²SCAN's. The spectrum is of independent electrons on a finer mesh, with the empty bands raised by HSE06's shift. Tauc's line is fitted where α is 100,000 to 400,000 per cm. The index is at 1550 nm, from that spectrum alone. The index leaves out the defects' absorption, below the Tauc gap or under 0.25 eV in r²SCAN. A nearly gapless cell's index can be a fifth from the others'.", "check_against_measurements": {"summary": "Against measurements on chalcogenide films and glasses, this method's mean error, and its root-mean-square error in a change, were: density 3% low and 4% (32 cases, and 1 with no value); Young's modulus 14% low and 20% (32 cases); index 7% high and 11% (18 cases); dielectric constant κ 4% high and 24% (8 cases, and 2 with no value); Tauc gap 22% low and 29% (27 cases). Over amorphous materials of all sorts, they were 1% high and 2% for 50 bond lengths, and 1% high and 13% for 53 coordination numbers. Between like materials the Tauc gap did no better than predicting no change. There were too few cases to judge dielectric constant κ. No formation energy or thermal conductivity was compared.", "properties": {"density": {"bar": "met", "least_change_taken_as_resolved": "10%"}, "Young's modulus": {"bar": "missed, with an error in a change of 20%, against a bar of 13% and 44% for predicting no change", "least_change_taken_as_resolved": "22%"}, "refractive index": {"bar": "missed, with an error in a change of 11%, against a bar of 3.5% and 22% for predicting no change", "least_change_taken_as_resolved": "13%"}, "mean bond length": {"bar": "missed, with an error in a change of 2.7% among films, against a bar of 2% and 22% for predicting no change", "least_change_taken_as_resolved": "4%"}, "mean coordination number": {"bar": "missed, with an error in a change of 13% (15% among films), against a bar of 10% and 69% for predicting no change", "least_change_taken_as_resolved": "17%"}}, "failed": {"Tauc gap, between like materials": "an error in a change of 29%, against a bar of 9% and 24% for predicting no change"}}, "atoms_in_the_cell": {"As": 44, "Se": 25, "Te": 28}, "density_g_per_cm3": 4.998, "youngs_modulus_gpa": 19.448, "mean_coordination": 2.536, "mean_bond_length_angstrom": 2.557, "formation_energy_ev_per_atom": 0.056, "static_dielectric_constant": 19.447, "refractive_index": 3.716, "tauc_gap_ev": 1.003, "bulk_modulus_gpa": 15.56, "shear_modulus_gpa": 7.528, "electronic_dielectric_constant": 12.304, "hse06_gap_between_levels_at_gamma_ev": 1.018, "failures": [], "structure_from_the_learned_potential": {"cubic_cell_side_angstrom": 14.32, "positions_angstrom": {"As": [[10.332, 11.629, 13.845], [2.944, 2.427, 8.459], [2.158, 0.201, 7.579], [1.086, 14.085, 12.946], [2.108, 10.78, 3.658], [2.557, 1.706, 10.803], [1.113, 14.022, 4.227], [11.181, 3.171, 0.169], [1.427, 3.441, 0.232], [12.359, 3.527, 3.163], [5.598, 8.756, 13.432], [9.663, 8.133, 5.449], [12.216, 9.994, 8.424], [2.763, 7.066, 9.934], [1.705, 9.184, 6.926], [7.228, 1.104, 8.653], [12.594, 6.016, 3.111], [5.864, 13.494, 7.775], [3.974, 10.788, 9.838], [5.313, 8.217, 7.698], [6.424, 9.571, 4.785], [4.925, 3.833, 1.408], [8.247, 3.255, 5.989], [3.658, 7.413, 14.196], [5.459, 2.557, 3.452], [0.409, 1.15, 6.117], [10.644, 4.642, 10.958], [4.427, 0.111, 10.675], [10.074, 11.375, 11.242], [11.142, 0.768, 5.55], [12.635, 5.821, 13.126], [10.381, 0.87, 0.774], [7.817, 13.995, 12.777], [4.828, 8.493, 10.142], [0.921, 2.088, 2.284], [6.422, 5.016, 12.875], [0.117, 9.445, 0.914], [8.589, 4.022, 9.667], [10.034, 3.834, 2.253], [10.033, 7.854, 13.091], [14.159, 3.226, 10.703], [0.108, 11.816, 4.65], [11.979, 12.063, 1.755], [3.597, 2.242, 0.026]], "Se": [[11.488, 7.668, 8.51], [11.851, 2.827, 10.001], [4.879, 8.632, 3.191], [12.861, 0.016, 7.075], [12.464, 0.094, 1.77], [0.911, 14.285, 10.538], [6.024, 1.859, 10.711], [3.991, 10.091, 6.901], [8.511, 9.513, 7.14], [6.189, 2.621, 7.126], [6.184, 11.87, 4.104], [9.709, 0.752, 7.455], [8.276, 8.63, 3.576], [9.461, 3.735, 12.9], [8.017, 12.104, 14.229], [12.36, 10.897, 10.675], [12.349, 8.067, 12.367], [9.944, 9.397, 0.574], [10.365, 6.228, 2.202], [2.867, 0.724, 1.76], [1.15, 8.687, 2.922], [14.199, 1.901, 13.489], [0.066, 5.501, 11.497], [6.946, 0.88, 2.502], [13.825, 12.413, 13.214]], "Te": [[7.323, 1.786, 0.116], [1.06, 9.044, 9.455], [8.863, 9.07, 11.071], [6.518, 11.658, 9.591], [8.966, 5.361, 7.47], [0.823, 3.953, 8.263], [7.618, 13.258, 5.791], [3.23, 5.393, 2.651], [3.543, 6.256, 7.551], [3.814, 5.295, 12.558], [6.996, 6.876, 0.328], [7.107, 6.008, 10.507], [4.807, 13.562, 13.137], [10.614, 0.062, 12.626], [10.342, 11.799, 3.7], [10.026, 11.426, 7.796], [3.478, 14.168, 5.339], [11.738, 3.402, 5.669], [6.907, 4.675, 4.189], [3.412, 11.175, 12.544], [1.67, 3.752, 4.23], [13.009, 7.15, 6.524], [0.649, 11.587, 7.18], [1.131, 11.86, 1.324], [14.143, 6.2, 1.002], [11.839, 9.451, 4.824], [1.587, 8.542, 13.028], [4.663, 10.19, 1.159]]}}, "structure_relaxed_by_dft": {"cubic_cell_side_angstrom": 14.323, "positions_angstrom": {"As": [[10.343, 11.76, 13.665], [3.026, 2.362, 8.704], [2.173, 0.177, 7.828], [1.018, 14.009, 13.131], [1.963, 10.608, 3.975], [2.449, 1.687, 11.039], [1.253, 13.835, 4.507], [11.072, 3.205, 0.048], [1.2, 3.204, 0.419], [12.303, 3.501, 2.983], [5.624, 8.867, 13.544], [9.792, 8.217, 5.258], [12.153, 10.509, 8.284], [3.22, 6.72, 9.591], [1.575, 8.829, 6.946], [7.265, 1.197, 8.867], [12.526, 5.995, 3.011], [5.827, 13.538, 8.175], [4.112, 10.658, 9.624], [5.561, 8.206, 7.513], [6.382, 9.523, 4.825], [4.819, 3.734, 1.329], [8.123, 3.256, 5.904], [3.685, 7.514, 14.318], [5.26, 2.419, 3.394], [0.566, 1.162, 6.257], [10.584, 4.718, 10.848], [4.411, 0.203, 10.795], [10.103, 11.422, 11.111], [11.394, 0.81, 5.633], [12.636, 5.838, 13.077], [10.271, 0.896, 0.697], [7.661, 14.018, 12.704], [5.105, 8.367, 10.0], [0.914, 1.828, 2.52], [6.254, 5.042, 12.885], [0.026, 9.393, 1.075], [8.532, 4.057, 9.591], [9.95, 3.888, 2.13], [10.066, 7.896, 12.978], [14.119, 3.162, 10.617], [14.279, 11.745, 4.868], [11.986, 12.112, 1.521], [3.396, 2.086, 0.102]], "Se": [[12.355, 8.09, 8.482], [11.793, 2.918, 9.869], [4.768, 8.672, 3.308], [12.982, 0.236, 7.352], [12.376, 0.136, 1.757], [0.985, 14.083, 10.713], [6.009, 1.97, 10.849], [4.481, 10.313, 7.138], [8.769, 9.536, 7.033], [6.198, 2.601, 7.207], [6.366, 11.857, 4.088], [9.763, 0.68, 7.399], [8.118, 8.434, 3.567], [9.349, 3.729, 12.751], [8.003, 12.105, 14.112], [12.487, 11.137, 10.6], [12.379, 8.063, 12.243], [9.957, 9.443, 0.424], [10.332, 6.282, 2.045], [2.935, 0.582, 1.941], [1.092, 8.527, 3.063], [14.052, 1.792, 13.443], [0.079, 5.406, 11.469], [6.906, 0.884, 2.454], [13.878, 12.182, 13.403]], "Te": [[7.304, 1.808, 0.08], [1.422, 8.705, 9.544], [8.965, 9.1, 10.905], [6.63, 11.719, 9.845], [8.964, 5.349, 7.373], [1.013, 3.988, 8.344], [7.503, 13.354, 5.923], [3.138, 5.365, 2.541], [3.5, 6.53, 6.906], [3.661, 5.443, 12.578], [6.916, 6.797, 0.391], [7.032, 6.032, 10.525], [4.84, 13.552, 13.207], [10.582, 0.12, 12.562], [10.047, 11.819, 3.265], [9.681, 11.974, 7.181], [3.592, 13.733, 5.742], [11.858, 3.416, 5.551], [6.568, 4.625, 4.275], [3.454, 11.096, 12.707], [1.744, 3.663, 4.238], [13.524, 7.561, 6.314], [0.289, 11.3, 7.529], [0.98, 11.81, 1.692], [14.13, 6.272, 0.944], [11.676, 9.829, 4.339], [1.568, 8.673, 13.225], [4.476, 10.245, 1.195]]}}, "run_times": ["melt and quench on a learned NEP in LAMMPS, and an anneal on PET-MAD-S 1.6, 6 runs (97 to 101 atoms): 1,002 to 1,651 s each on 4 vCPUs (AMD EPYC).", "r²SCAN+rVV10 relaxation in VASP, 6 runs (97 to 101 atoms): 875 to 2,797 s each on 16 vCPUs (AMD EPYC, Intel Xeon).", "r²SCAN response to a field in VASP, 3 runs (97 to 99 atoms): 1,978 to 4,790 s each on 16 vCPUs (AMD EPYC).", "r²SCAN+rVV10 force constants in VASP, 2 runs (97 to 99 atoms): 503 to 581 s each on 16 vCPUs (AMD EPYC, Intel Xeon).", "r²SCAN+rVV10 elastic constants in VASP, 6 runs (97 to 101 atoms): 782 to 1,315 s each on 16 vCPUs (AMD EPYC, Intel Xeon).", "HSE06 levels in VASP, 4 runs (97 to 101 atoms): 205 to 282 s each on 16 vCPUs (AMD EPYC, Intel Xeon).", "r²SCAN optical spectrum in VASP, 4 runs (97 to 101 atoms): 340 to 1,452 s each on 16 vCPUs (AMD EPYC, Intel Xeon).", "r²SCAN response to a field in VASP, with no result: 67 s on 16 vCPUs (Intel Xeon)."]}